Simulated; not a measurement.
{"formula": "Na2C6O4Br2·4H2O", "space_group": "P-1", "property": "electric field gradients and quadrupole couplings", "method": {"name": "r²SCAN+rVV10", "program": "dft", "known_error": "In our tests on 74 crystals, 83 quadrupole couplings of various elements lay typically 10% from the measured ones, and within 25% four times in five, though small ones can be far off."}, "notes": ["The gradients are for atoms at rest. Vzz is the tensor's principal value of largest size. A coupling is the size of eQVzz/h, for the isotope's tabulated quadrupole moment Q (Stone, IAEA, INDC(NDS)-0833, 2021). A site's number counts its element's sites in the structure's order.", "Our tests had no ²H. Where water or a CH₃, NH₃ or NH₄ group turns, a measured coupling is an average, and can be far smaller.", "The remaining notes are on the crystal's structure and ground state.", "The gap in r²SCAN+rVV10 is typically 20 to 30% too narrow, by our tests."], "caution": "Some of these results are doubtful; see the notes after them.", "structure": {"cell": {"a": 7.809, "b": 8.636, "c": 9.81, "alpha": 108.17, "beta": 111.77, "gamma": 93.84}, "sites": [["Na", "2i", 0.1468, 0.1491, 0.0014], ["Na", "2i", 0.3005, 0.0356, 0.6904], ["H", "2i", 0.0422, 0.8561, 0.3189], ["H", "2i", 0.0729, 0.0393, 0.342], ["H", "2i", 0.1769, 0.81, 0.905], ["H", "2i", 0.243, 0.8773, 0.0896], ["H", "2i", 0.3545, 0.8911, 0.3513], ["H", "2i", 0.3577, 0.0578, 0.3207], ["H", "2i", 0.4766, 0.289, 0.9861], ["H", "2i", 0.466, 0.8295, 0.9275], ["C", "2i", 0.2564, 0.518, 0.3601], ["C", "2i", 0.2488, 0.6587, 0.4747], ["C", "2i", 0.2667, 0.3627, 0.3753], ["C", "2i", 0.258, 0.3434, 0.524], ["C", "2i", 0.2539, 0.4859, 0.6399], ["C", "2i", 0.2557, 0.6434, 0.6292], ["O", "2i", 0.0193, 0.0649, 0.7242], ["O", "2i", 0.1446, 0.8729, 0.9897], ["O", "2i", 0.2378, 0.7984, 0.4634], ["O", "2i", 0.2789, 0.2364, 0.2771], ["O", "2i", 0.2537, 0.2012, 0.5295], ["O", "2i", 0.2594, 0.7746, 0.7331], ["O", "2i", 0.3945, 0.9497, 0.2946], ["O", "2i", 0.4365, 0.1768, 0.9782], ["Br", "2i", 0.2467, 0.5386, 0.1706], ["Br", "2i", 0.2425, 0.46, 0.8218]], "relaxed_in": "r²SCAN+rVV10", "starting_structure": "a measured one from the Crystallography Open Database"}, "values": {"sites": {"Na1": {"Vzz_1e21_V_per_m2": 1.05, "asymmetry": 0.48, "isotope": "23Na", "quadrupole_coupling_size_MHz": 2.64, "highest_NQR_line_MHz": 1.37}, "Na2": {"Vzz_1e21_V_per_m2": -0.92, "asymmetry": 0.25, "isotope": "23Na", "quadrupole_coupling_size_MHz": 2.32, "highest_NQR_line_MHz": 1.17}, "H1": {"Vzz_1e21_V_per_m2": 3.8, "asymmetry": 0.12, "isotope": "2H", "quadrupole_coupling_size_MHz": 0.263, "highest_NQR_line_MHz": 0.205}, "H2": {"Vzz_1e21_V_per_m2": 3.71, "asymmetry": 0.12, "isotope": "2H", "quadrupole_coupling_size_MHz": 0.256, "highest_NQR_line_MHz": 0.2}, "H3": {"Vzz_1e21_V_per_m2": 3.89, "asymmetry": 0.11, "isotope": "2H", "quadrupole_coupling_size_MHz": 0.269, "highest_NQR_line_MHz": 0.209}, "H4": {"Vzz_1e21_V_per_m2": 3.31, "asymmetry": 0.12, "isotope": "2H", "quadrupole_coupling_size_MHz": 0.229, "highest_NQR_line_MHz": 0.179}, "H5": {"Vzz_1e21_V_per_m2": 3.82, "asymmetry": 0.11, "isotope": "2H", "quadrupole_coupling_size_MHz": 0.264, "highest_NQR_line_MHz": 0.205}, "H6": {"Vzz_1e21_V_per_m2": 3.46, "asymmetry": 0.11, "isotope": "2H", "quadrupole_coupling_size_MHz": 0.239, "highest_NQR_line_MHz": 0.186}, "H7": {"Vzz_1e21_V_per_m2": 4.13, "asymmetry": 0.11, "isotope": "2H", "quadrupole_coupling_size_MHz": 0.286, "highest_NQR_line_MHz": 0.222}, "H8": {"Vzz_1e21_V_per_m2": 3.68, "asymmetry": 0.12, "isotope": "2H", "quadrupole_coupling_size_MHz": 0.254, "highest_NQR_line_MHz": 0.198}, "C1": {"Vzz_1e21_V_per_m2": 4.14, "asymmetry": 0.02}, "C2": {"Vzz_1e21_V_per_m2": 3.51, "asymmetry": 0.42}, "C3": {"Vzz_1e21_V_per_m2": 3.61, "asymmetry": 0.38}, "C4": {"Vzz_1e21_V_per_m2": 3.66, "asymmetry": 0.34}, "C5": {"Vzz_1e21_V_per_m2": 4.34, "asymmetry": 0.05}, "C6": {"Vzz_1e21_V_per_m2": 3.55, "asymmetry": 0.42}, "O1": {"Vzz_1e21_V_per_m2": -14.0, "asymmetry": 0.81, "isotope": "17O", "quadrupole_coupling_size_MHz": 8.67, "highest_NQR_line_MHz": 2.37}, "O2": {"Vzz_1e21_V_per_m2": -13.5, "asymmetry": 0.88, "isotope": "17O", "quadrupole_coupling_size_MHz": 8.39, "highest_NQR_line_MHz": 2.26}, "O3": {"Vzz_1e21_V_per_m2": -15.0, "asymmetry": 0.32, "isotope": "17O", "quadrupole_coupling_size_MHz": 9.27, "highest_NQR_line_MHz": 2.73}, "O4": {"Vzz_1e21_V_per_m2": -14.8, "asymmetry": 0.27, "isotope": "17O", "quadrupole_coupling_size_MHz": 9.16, "highest_NQR_line_MHz": 2.71}, "O5": {"Vzz_1e21_V_per_m2": -15.3, "asymmetry": 0.2, "isotope": "17O", "quadrupole_coupling_size_MHz": 9.49, "highest_NQR_line_MHz": 2.82}, "O6": {"Vzz_1e21_V_per_m2": -14.7, "asymmetry": 0.37, "isotope": "17O", "quadrupole_coupling_size_MHz": 9.12, "highest_NQR_line_MHz": 2.67}, "O7": {"Vzz_1e21_V_per_m2": -13.5, "asymmetry": 0.83, "isotope": "17O", "quadrupole_coupling_size_MHz": 8.36, "highest_NQR_line_MHz": 2.27}, "O8": {"Vzz_1e21_V_per_m2": -14.7, "asymmetry": 0.81, "isotope": "17O", "quadrupole_coupling_size_MHz": 9.12, "highest_NQR_line_MHz": 2.49}, "Br1": {"Vzz_1e21_V_per_m2": 73.2, "asymmetry": 0.04, "Vzz_axis": "towards a neighbouring C", "isotope": "79Br", "quadrupole_coupling_size_MHz": 547, "highest_NQR_line_MHz": 273}, "Br2": {"Vzz_1e21_V_per_m2": 71.1, "asymmetry": 0.08, "Vzz_axis": "towards a neighbouring C", "isotope": "79Br", "quadrupole_coupling_size_MHz": 531, "highest_NQR_line_MHz": 266}}}, "ground_state": {"method": "r²SCAN+rVV10", "program": "dft", "energy_above_hull_meV_per_atom": 187, "magnetic_order": "none"}, "notes_on_the_results": {"notes": ["By Löwdin's projections, Br1's p orbital along the axis of Vzz holds 1.22 electrons, and the two across it 1.94 each on average; Br2's p orbital along the axis of Vzz holds 1.23 electrons, and the two across it 1.93 each on average. These counts move charge from anions to cations, so they compare only between sites with like neighbours, and to about 0.03 electron. In our tests such counts followed large changes of a gradient, but not always those of about 10%.", "Where the asymmetry is near 1, Vzz's sign and axis say little.", "The remaining notes are on the crystal's structure and ground state.", "Its volume ends 6% smaller than in the measured structure from which it began. The calculation leaves out thermal and zero-point expansion."]}, "run_times": {"this_property": ["r²SCAN+rVV10 single point with electric field gradients (52 atoms, 80 k-points): 35 s on 16 vCPUs (AMD EPYC).", "r²SCAN+rVV10 single point (52 atoms, 80 k-points): 38 s on 16 vCPUs (AMD EPYC).", "Together these used 19 vCPU-minutes."]}}